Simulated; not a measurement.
{"formula": "TiW5", "space_group": "Cmmm", "property": "surface energy and work function", "of": {"face": "(1 1 0)", "termination": "half a plane of Ti, with W at 0.68 Å beneath it as cut"}, "method": {"name": "r²SCAN on a slab", "program": "dft", "known_error": "In our r²SCAN tests, work functions were 0.2 eV too low on average and up to 0.7 (37 faces of 16 crystals), and five elements' mean surface energies within 21% of measurement; compounds' are untested."}, "notes": ["The surface stress is rough: in our test on one face of a metal, it went from 0.8 to 1.9 N/m with the mesh and the thickness.", "The cut leaves half of one plane on each side, and a face that ends in a whole plane can have very different values.", "The cut breaks 38.4 W–W (2.70 to 3.18 Å) and 29.9 Ti–W (2.74 to 3.16 Å) bonds per nm², for the two new faces together.", "The slab is bare and stoichiometric. A learned potential (PET-OMat) chose its cut and starting positions, from which r²SCAN relaxed it. A reconstruction may have been missed, and no other thickness was tried.", "The values leave out spin–orbit coupling."], "caution": "The crystal's structure or ground state is in some doubt; see the notes after the results.", "values": {"surface_energy_J_per_m2": 3.57, "work_function_eV": 3.89, "tensile_surface_stress_averaged_over_directions_N_per_m": 2.9, "outer_atoms_move_out_from_slab_middle_A": {"Ti": -0.16}}, "structure": {"cell": {"a": 4.466, "b": 9.499, "c": 4.468}, "sites": [["Ti", "2a", 0, 0, 0], ["W", "2c", 0.5, 0, 0.5], ["W", "4i", 0, 0.3303, 0], ["W", "4j", 0, 0.1674, 0.5]], "relaxed_in": "r²SCAN", "starting_structure": "a guess, made by putting other elements into another crystal's structure, and relaxing or resizing it with learned potentials", "slab": {"atoms": 48, "thickness_A": 16.2, "surface_cell": {"a": 4.47, "b": 10.5, "gamma": 90.0}}}, "ground_state": {"method": "r²SCAN", "program": "dft", "energy_above_hull_meV_per_atom": 0, "magnetic_order": "none"}, "notes_on_the_results": {"notes": ["Another cut of this face gives 3.56 J/m², as the mean of its two sides.", "The remaining notes are on the crystal's structure and ground state.", "Learned potentials relaxed some other structures of this formula and put them higher, and DFT didn't calculate them, so one may still be lower."]}, "run_times": {"this_property": ["The learned potential PET-OMat, first guess at the structure, which DFT may not use (6 atoms): 12 s on 4 vCPUs (AMD EPYC).", "The learned potential PET-OMat, screening and relaxations of candidate slabs, 4 runs (at most 112 atoms): from 23 s (1 face) to 1.9 min (14 faces) on 16 vCPUs, summing to 3.1 min.", "r²SCAN relaxation in a fixed cell, 4 runs (cell with vacuum): from 27 s (24 atoms, 81 k-points, 6 steps) to 1.8 min (48 atoms, 36 k-points, 5 steps) on 16 vCPUs, summing to 3.6 min.", "r²SCAN single point, 8 runs: from 11 s (6 atoms, 2,535 k-points) to 2.0 min (48 atoms, 78 k-points, cell with vacuum) on 16 vCPUs (Intel Xeon), summing to 6.8 min.", "Together these used 3.6 vCPU-hours.", "These runs were for 4 cuts of its faces together."]}}